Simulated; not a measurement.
{"material": "amorphous Ge₃₇In₁₂Te₅₁", "family": "selector and phase-change alloys", "design": {"base": "Te", "second": "In", "second_percent": 12, "third": "Ge", "third_percent": 37, "fourth": null, "fourth_percent": 0}, "nominal_atomic_percent": {"Ge": 37.0, "In": 12.0, "Te": 51.0}, "method": "One cell of this glass, which learned potentials quenched from the melt and DFT then relaxed. One cell's values scatter about the glass's. The melts were cooled under a load, which was chosen to bring six trial glasses near their measured densities. So fast a quench leaves more disorder than a real glass has, and the composition may really crystallise or unmix. VASP then calculated the cells in r²SCAN+rVV10 at one k-point, without spin. A cell counts as relaxed if no force is over 0.15 eV/Å. A learned potential proposes how the ions follow a strain or a field, and directions in which it slides are pinned. That can leave one cell's modulus a fifth too high. The moduli are Voigt's averages, an upper bound. Neighbours are counted within 0.4 Å of the sum of their covalent radii but not across four-membered rings, and their means are over the atoms. The mean bond length averages each kind of bond's median. The formation energy is from the elements' crystals and molecules, whose runs had their own cutoff and k-meshes, with no correction. The electrons' responses are plain r²SCAN's. The spectrum is of independent electrons on a finer mesh, with the empty bands raised by HSE06's shift. Tauc's line is fitted where α is 100,000 to 400,000 per cm. The index is at 1550 nm, from that spectrum alone. The index leaves out the defects' absorption, below the Tauc gap or under 0.25 eV in r²SCAN. A nearly gapless cell's index can be a fifth from the others'.", "check_against_measurements": {"summary": "Against measurements on chalcogenide films and glasses, this method's mean error, and its root-mean-square error in a change, were: density 3% low and 4% (32 cases, and 1 with no value); Young's modulus 14% low and 20% (32 cases); index 7% high and 11% (18 cases); dielectric constant κ 4% high and 24% (8 cases, and 2 with no value); Tauc gap 22% low and 29% (27 cases). Over amorphous materials of all sorts, they were 1% high and 2% for 50 bond lengths, and 1% high and 13% for 53 coordination numbers. Between like materials the Tauc gap did no better than predicting no change. There were too few cases to judge dielectric constant κ. No formation energy or thermal conductivity was compared.", "properties": {"density": {"bar": "met", "least_change_taken_as_resolved": "10%"}, "Young's modulus": {"bar": "missed, with an error in a change of 20%, against a bar of 13% and 44% for predicting no change", "least_change_taken_as_resolved": "22%"}, "refractive index": {"bar": "missed, with an error in a change of 11%, against a bar of 3.5% and 22% for predicting no change", "least_change_taken_as_resolved": "13%"}, "mean bond length": {"bar": "missed, with an error in a change of 2.7% among films, against a bar of 2% and 22% for predicting no change", "least_change_taken_as_resolved": "4%"}, "mean coordination number": {"bar": "missed, with an error in a change of 13% (15% among films), against a bar of 10% and 69% for predicting no change", "least_change_taken_as_resolved": "17%"}}, "failed": {"Tauc gap, between like materials": "an error in a change of 29%, against a bar of 9% and 24% for predicting no change"}}, "doubts": ["Its gap in r²SCAN is under 0.25 eV on the spectrum's finer mesh, and defect levels often inflate such a cell's ε∞, which here is 16.6."], "atoms_in_the_cell": {"Ge": 37, "In": 12, "Te": 51}, "density_g_per_cm3": 5.506, "youngs_modulus_gpa": 24.874, "mean_coordination": 3.08, "mean_bond_length_angstrom": 2.765, "formation_energy_ev_per_atom": -0.03, "refractive_index": 4.467, "tauc_gap_ev": 0.466, "bulk_modulus_gpa": 21.669, "shear_modulus_gpa": 9.504, "electronic_dielectric_constant": 16.581, "hse06_gap_between_levels_at_gamma_ev": 0.606, "failures": [], "structure_from_the_learned_potential": {"cubic_cell_side_angstrom": 14.567, "positions_angstrom": {"Ge": [[12.407, 7.895, 11.903], [3.637, 12.978, 2.911], [9.511, 11.59, 1.362], [7.127, 13.801, 9.686], [8.308, 8.533, 1.755], [10.501, 3.869, 8.058], [7.063, 2.197, 7.714], [1.843, 6.086, 6.624], [0.197, 12.387, 5.184], [12.244, 12.237, 8.065], [3.947, 14.511, 6.824], [7.112, 10.261, 10.516], [14.187, 9.398, 14.269], [0.367, 4.952, 8.556], [6.053, 3.712, 3.965], [6.702, 1.512, 2.887], [9.696, 5.32, 3.194], [10.7, 3.106, 2.478], [7.174, 12.101, 3.821], [5.388, 10.257, 0.062], [1.366, 5.856, 11.947], [14.001, 3.763, 1.835], [0.161, 5.7, 3.357], [11.084, 13.269, 10.158], [8.953, 1.492, 1.745], [5.766, 11.418, 12.327], [2.539, 3.948, 13.515], [9.732, 10.928, 13.277], [5.969, 2.039, 13.21], [11.128, 6.193, 0.069], [0.846, 10.135, 1.796], [9.834, 2.648, 10.258], [1.9, 0.274, 14.518], [3.849, 5.075, 3.666], [8.004, 4.953, 4.931], [7.368, 6.15, 7.081], [0.38, 9.244, 7.803]], "In": [[10.133, 9.187, 5.079], [0.679, 13.758, 11.1], [13.641, 14.157, 2.026], [9.165, 7.266, 10.365], [3.738, 11.974, 8.107], [10.349, 0.379, 12.706], [5.834, 9.869, 4.409], [2.247, 8.605, 3.713], [13.535, 1.31, 7.536], [2.028, 2.97, 9.978], [4.734, 6.306, 11.812], [2.411, 9.882, 11.157]], "Te": [[6.614, 14.397, 4.947], [9.36, 0.277, 8.708], [10.046, 6.463, 7.746], [1.475, 14.438, 3.831], [11.876, 9.765, 7.281], [4.949, 3.07, 6.249], [12.461, 13.848, 5.901], [11.499, 9.163, 14.428], [13.356, 11.427, 2.918], [5.099, 0.791, 9.173], [0.272, 11.913, 8.587], [3.634, 12.448, 11.149], [8.485, 5.949, 0.953], [11.489, 7.119, 3.687], [14.191, 3.917, 11.203], [0.07, 7.844, 5.397], [9.326, 2.854, 5.86], [4.194, 6.955, 5.536], [14.235, 7.278, 9.607], [3.733, 5.109, 9.485], [10.71, 5.624, 11.979], [7.615, 8.781, 6.335], [14.138, 6.748, 13.826], [5.097, 4.61, 14.058], [13.904, 14.556, 13.853], [12.944, 4.006, 6.889], [4.971, 0.978, 0.999], [6.881, 11.626, 8.244], [7.832, 9.04, 13.7], [8.574, 2.619, 14.0], [12.744, 0.817, 10.18], [2.573, 11.775, 0.682], [3.518, 8.406, 13.255], [3.275, 11.014, 4.886], [11.96, 3.398, 0.13], [3.09, 9.11, 8.508], [9.817, 10.087, 10.561], [1.677, 0.852, 8.189], [10.595, 14.06, 1.134], [2.29, 6.42, 1.822], [12.893, 2.017, 3.57], [6.998, 12.525, 1.227], [7.338, 13.542, 12.298], [9.791, 11.848, 4.127], [6.428, 7.763, 9.921], [1.633, 3.976, 4.882], [2.977, 1.564, 12.296], [7.473, 3.848, 9.827], [14.322, 10.516, 11.897], [1.841, 2.752, 1.275], [5.681, 8.112, 2.274]]}}, "structure_relaxed_by_dft": {"cubic_cell_side_angstrom": 14.719, "positions_angstrom": {"Ge": [[12.42, 8.011, 12.034], [3.52, 13.013, 2.899], [9.661, 11.725, 1.416], [7.17, 13.866, 9.679], [8.45, 8.541, 1.81], [10.681, 3.812, 8.16], [7.204, 2.241, 7.855], [1.995, 6.269, 6.847], [14.658, 12.443, 5.135], [12.373, 12.422, 8.175], [4.183, 0.472, 6.539], [7.113, 10.294, 10.554], [14.298, 9.482, 14.415], [0.283, 4.939, 8.622], [6.212, 3.874, 3.822], [6.91, 1.61, 2.925], [9.958, 5.366, 3.37], [10.962, 3.199, 2.541], [7.194, 12.188, 3.886], [5.52, 10.199, 0.107], [1.125, 6.386, 11.42], [14.37, 3.821, 1.895], [0.035, 5.801, 3.516], [11.198, 13.431, 10.293], [9.177, 1.584, 1.799], [5.785, 11.398, 12.429], [2.581, 4.009, 13.774], [9.765, 11.011, 13.323], [6.158, 2.22, 13.43], [11.382, 6.302, 0.196], [0.703, 10.108, 1.92], [9.967, 2.528, 10.358], [2.028, 0.259, 0.078], [3.648, 5.028, 3.574], [8.192, 4.876, 5.012], [7.516, 6.157, 7.096], [0.282, 9.467, 7.966]], "In": [[10.301, 9.326, 5.057], [0.707, 13.819, 11.408], [13.656, 14.374, 2.009], [9.153, 7.161, 10.484], [3.596, 12.229, 8.118], [10.239, 0.362, 12.706], [5.905, 9.874, 4.449], [2.251, 8.633, 3.896], [13.757, 1.257, 7.675], [2.081, 2.813, 10.339], [4.734, 6.336, 11.917], [2.384, 10.037, 11.284]], "Te": [[6.803, 14.575, 4.952], [9.433, 0.243, 8.745], [10.171, 6.423, 7.854], [1.359, 14.457, 3.892], [11.905, 9.973, 7.356], [5.114, 3.171, 6.238], [12.521, 14.052, 5.991], [11.6, 9.318, 14.516], [13.302, 11.63, 2.783], [5.158, 0.758, 9.143], [0.228, 12.209, 8.771], [3.692, 12.56, 11.315], [8.725, 5.93, 1.105], [11.744, 7.243, 3.738], [14.388, 4.01, 11.231], [0.121, 7.944, 5.583], [9.501, 2.799, 5.967], [4.271, 6.975, 5.458], [13.948, 7.299, 9.538], [3.697, 5.007, 9.639], [10.817, 5.711, 12.212], [7.776, 8.796, 6.304], [14.28, 6.886, 13.735], [5.225, 4.738, 14.241], [14.179, 0.319, 14.068], [13.067, 3.924, 6.93], [5.269, 1.005, 0.99], [6.863, 11.676, 8.281], [7.912, 9.025, 13.876], [8.783, 2.657, 14.146], [12.894, 0.813, 10.33], [2.463, 11.698, 0.764], [3.512, 8.452, 13.334], [3.329, 11.072, 4.912], [12.234, 3.547, 0.21], [2.982, 9.157, 8.675], [9.814, 10.07, 10.681], [1.801, 1.031, 8.16], [10.701, 14.239, 1.032], [2.092, 6.653, 1.847], [13.132, 2.087, 3.607], [7.056, 12.501, 1.283], [7.391, 13.555, 12.269], [9.83, 12.011, 4.174], [6.422, 7.776, 9.945], [1.504, 4.092, 5.117], [3.184, 1.55, 12.618], [7.63, 3.861, 10.006], [14.431, 10.693, 12.072], [2.08, 2.725, 1.445], [5.805, 8.152, 2.263]]}}, "run_times": ["melt and quench on a learned NEP in LAMMPS, and an anneal on PET-MAD-S 1.6, 6 runs (100 atoms): 840 to 1,430 s each on 4 vCPUs (AMD EPYC, Intel Xeon).", "r²SCAN+rVV10 relaxation in VASP, 6 runs (100 atoms): 827 to 1,649 s each on 16 vCPUs (AMD EPYC, Intel Xeon).", "r²SCAN response to a field in VASP, with no result, 3 runs: 124 to 6,571 s each on 16 vCPUs (AMD EPYC).", "r²SCAN+rVV10 elastic constants in VASP, 6 runs (100 atoms): 951 to 2,027 s each on 16 vCPUs (AMD EPYC, Intel Xeon).", "HSE06 levels in VASP, 4 runs (100 atoms): 161 to 304 s each on 16 vCPUs (AMD EPYC, Intel Xeon).", "r²SCAN optical spectrum in VASP, 4 runs (100 atoms): 473 to 605 s each on 16 vCPUs (AMD EPYC).", "r²SCAN response to a field in VASP (100 atoms): 3,990 s on 16 vCPUs (AMD EPYC).", "r²SCAN+rVV10 force constants in VASP (100 atoms): 495 s on 16 vCPUs (Intel Xeon)."]}